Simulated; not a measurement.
{"formula": "MgFe3O(PO4)3", "space_group": "P2_1/m", "property": "orbital make-up of the electronic states", "method": {"name": "r²SCAN+U (U = 2.5 eV on Fe), with Löwdin's projections of the states", "program": "our DFT code", "known_error": "In our tests on eleven compounds of Cr to Ni, VASP's U, which acts on other orbitals than our DFT code's, gave the d states 1 to 9 points more of the valence edge, in one made the lowest empty state another band's, and moved the d states' centre up by up to 0.4 eV and the anion's p down by up to 0.6 in the five where those were compared, while another choice of orbitals often changes a share by 10 to 60% of itself."}, "notes": ["Our DFT code projects the states on free atoms' orbitals, made orthogonal by Löwdin's method, and our own script averages over energy, so counts and shares are approximate.", "A shell's centre is the mean energy of the middle 80% of its filled states, over all its element's atoms, and its marks are the means around their 10% and 90% points. Its count includes its share of the bonds, so a formally empty shell has one too.", "What a shell has below the lowest energy that is counted, as in the 2s bands of N, O and F, is left out, so its count can be short.", "Energies are from the valence-band top, and states are counted down to −12 eV. A shell may have gaps between its marks, so its centre is a mean and needn't be a level. Weight in a distant band can pull a mark far out, and the centre too.", "The U lowers the filled states of the shell that it acts on and raises the empty ones, so these figures depend on its size.", "The shares of the highest filled and the lowest empty state are means over any states that are degenerate with them. Those within 0.3 eV can differ, since a flatter band nearby can outweigh that state.", "The rest of the states lies in shells that aren't named, such as most elements' outer s, or in no orbital, as between the atoms. Most metals' empty p shells aren't projected on, so their neighbours' counts and shares take in part of that weight.", "The remaining notes are on the crystal's structure and ground state.", "In our tests on oxides, the gap in r²SCAN with a U missed measured ones by 0.5 eV on average, and was about as often too wide as too narrow.", "r²SCAN+U can choose the wrong magnetic order, or give one to a crystal that really has none."], "structure": {"cell": {"a": 7.54, "b": 6.294, "c": 9.912, "beta": 100.49}, "sites": [["Mg", "2e", 0.3651, 0.25, 0.8128], ["Fe", "2a", 0, 0, 0], ["Fe", "2e", 0.3493, 0.25, 0.2107], ["Fe", "2e", 0.7854, 0.25, 0.427], ["P", "2e", 0.2196, 0.25, 0.5043], ["P", "2e", 0.6759, 0.25, 0.1046], ["P", "2e", 0.728, 0.25, 0.7573], ["O", "2e", 0.0306, 0.25, 0.4158], ["O", "2e", 0.122, 0.25, 0.099], ["O", "2e", 0.3553, 0.25, 0.4077], ["O", "2e", 0.4896, 0.25, 0.0139], ["O", "2e", 0.6251, 0.25, 0.2494], ["O", "2e", 0.7773, 0.25, 0.6163], ["O", "2e", 0.9062, 0.25, 0.8655], ["O", "4f", 0.2158, 0.5445, 0.9054], ["O", "4f", 0.2498, 0.0619, 0.6057], ["O", "4f", 0.3904, 0.5622, 0.2167]], "relaxed_in": "r²SCAN+U (U = 2.5 eV on Fe)", "starting_structure": "a calculated one from the Materials Project"}, "values": {"filled_shells": {"Fe 3d": {"electrons_per_atom": 5.6, "centre_eV": -5.72, "lower_mark_eV": -7.6, "upper_mark_eV": -1.9}, "P 3p": {"electrons_per_atom": 1.0, "centre_eV": -5.38, "lower_mark_eV": -7.2, "upper_mark_eV": -2.8}, "O 2p": {"electrons_per_atom": 5.1, "centre_eV": -3.15, "lower_mark_eV": -6.9, "upper_mark_eV": -0.7}}, "shares_within_0.3_eV_of_the_valence_band_top_percent": {"O 2p": 83, "Fe 3d": 14, "the rest": 3}, "shares_within_0.3_eV_of_the_conduction_band_bottom_percent": {"Fe 3d": 93, "O 2p": 6, "the rest": 1}, "shares_of_the_highest_filled_state_percent": {"O 2p": 80, "Fe 3d": 18, "the rest": 2}, "shares_of_the_lowest_empty_state_percent": {"Fe 3d": 93, "O 2p": 3, "the rest": 3}, "other_spins_edge_below_the_valence_band_top_eV": 0.05, "other_spins_edge_above_the_conduction_band_bottom_eV": 0.58, "top_and_bottom_have_opposite_spins": true}, "ground_state": {"method": "r²SCAN+U", "program": "our DFT code", "energy_above_hull_meV_per_atom": 34, "magnetic_order": "ferrimagnetic"}, "run_times": {"this_property": ["Our DFT code, r²SCAN+U single point with density of states (40 atoms, 48 k-points, 432-point k-mesh for the density of states, spin-polarised): 5.8 min on 16 vCPUs (AMD EPYC)."]}}